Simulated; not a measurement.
{"formula": "NbPd8", "space_group": "I4/mmm", "property": "orbital make-up of the electronic states", "method": {"name": "r²SCAN, with Löwdin's projections of the states", "program": "our DFT code", "known_error": "In our tests on 61 crystals, our DFT code and VASP agreed within 0.05 eV on a centre and 1 point on a share nine times in ten, but another choice of orbitals often changes a share by 10 to 60% of itself, and typically moves a centre by 0.1 eV, or by 0.3 for an early metal's d and 0.7 for a metal's p."}, "notes": ["Our DFT code projects the states on free atoms' orbitals, made orthogonal by Löwdin's method, and our own script averages over energy, so counts and shares are approximate.", "A shell's centre is the mean energy of the middle 80% of its filled states, over all its element's atoms, and its marks are the means around their 10% and 90% points. Its count includes its share of the bonds, so a formally empty shell has one too.", "Energies are from the Fermi level, and states are counted down to −12 eV, or −17 for Nb 4d. A shell may have gaps between its marks, so its centre is a mean and needn't be a level. Weight in a distant band can pull a mark far out, and the centre too.", "Densities of states are of both spins, and are converged to about 5%, except beside narrow peaks and in dips. Those at the Fermi level are averaged over about 0.1 eV, so beside a steep edge they take in its tail.", "The rest of the states lies in shells that aren't named, such as most elements' outer s, or in no orbital, as between the atoms. Most metals' empty p shells aren't projected on, so their neighbours' counts and shares take in part of that weight."], "values": {"filled_shells": {"Nb 4d": {"electrons_per_atom": 3.8, "centre_eV": -3.34, "lower_mark_eV": -5.2, "upper_mark_eV": -1.0}, "Pd 4d": {"electrons_per_atom": 9.3, "centre_eV": -2.82, "lower_mark_eV": -4.9, "upper_mark_eV": -0.8}}, "states_at_the_fermi_level_per_eV_per_atom": 0.64, "mean_states_per_eV_per_atom_in_ranges_from_the_fermi_level": {"−1.5 to 0 eV": 1.39, "−0.3 to 0 eV": 1.03, "0 to 0.3 eV": 0.49, "0 to 1.5 eV": 0.58}, "shares_at_the_fermi_level_percent": {"Pd 4d": 79, "Nb 4d": 7, "the rest": 13}, "states_at_the_fermi_level_per_eV_per_atom_of_its_element": {"Nb 4d": 0.43, "Pd 4d": 0.57}}, "structure": {"cell": {"a": 8.295, "c": 3.938}, "sites": [["Nb", "2a", 0, 0, 0], ["Pd", "8h", 0.3362, 0.3362, 0], ["Pd", "8i", 0.3294, 0, 0]], "relaxed_in": "r²SCAN", "starting_structure": "a calculated one from the Open Quantum Materials Database"}, "ground_state": {"method": "r²SCAN", "program": "our DFT code", "energy_above_hull_meV_per_atom": 0, "magnetic_order": "none"}, "notes_on_the_results": {"notes": ["Within 1.5 eV of the Fermi level the density of states, per eV and atom and averaged over about 0.1 eV, is highest (1.96) at −1.20 eV. Within 1.5 eV of the Fermi level it is lowest (0.31) at +0.85 eV."]}, "run_times": {"this_property": ["Our DFT code, r²SCAN single point with density of states (9 atoms, 10×10×10 k-mesh, 18×18×18 k-mesh for the density of states): 29 s on 16 vCPUs (AMD EPYC)."]}}